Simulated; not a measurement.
{"formula": "Y2VCoSi2C", "space_group": "Cm", "property": "relaxed structure and formation energy", "method": {"name": "r²SCAN", "program": "dft", "known_error": "On alloys and other crystals with few anions or none in our tests, it missed measured formation enthalpies by 0.05 eV per atom and volumes by 1.5% on average. Its competing phases and elements may have used any of our builds. Put on one zero, their energies agreed within 0.13 meV per atom in nine of ten, but about one magnetic run in fifty ended in another state."}, "notes": ["A learned potential took the relaxation's first steps, and DFT finished it. No distortion of lower symmetry was looked for, except any that an order of spins or orbitals brings, so the crystal may be unstable against one.", "The hull is built from a list of measured and predicted phases of these elements, in the same method. Most of those were relaxed by a learned potential and then loosely by DFT, which in a few left the potential's cell as it was.", "In our tests the cohesive energies of 22 transition metals missed by 0.4 eV per atom on average, and a compound carries its elements' errors in proportion.", "The states at the Fermi level are averaged over about 0.1 eV.", "A label such as Y1 counts that element's sites, in the structure's order.", "Our list of phases has no other structure of this formula, so none was compared.", "r²SCAN puts the magnetic metals Cr, Fe and Co too low in energy beside many of their compounds, so one that has been made can seem unstable, most of all where that element is among its competing phases. In our tests, the formation energies of CoSb, Co₂P, Zr₂Co, HfCo₂, FeGe, FeSi and Cr₃Si lay about 0.1 to 0.2 eV per atom above measured ones, but those of Pt's alloys with Cr or Fe (CrPt₃, FePt, FePt₃ and Fe₃Pt) lay about as far below."], "structure": {"cell": {"a": 10.771, "b": 3.852, "c": 6.916, "beta": 128.36}, "sites": [["Y", "2a", 0, 0, 0], ["Y", "2a", 0.1321, 0, 0.5858], ["V", "2a", 0.3673, 0, 0.2057], ["Co", "2a", 0.7699, 0, 0.3796], ["Si", "2a", 0.4069, 0, 0.5895], ["Si", "2a", 0.7018, 0, 0.9798], ["C", "2a", 0.5695, 0, 0.2963]], "relaxed_in": "r²SCAN", "before_relaxation": {"source": "a calculated one from the Open Quantum Materials Database", "space_group": "Cm", "cell": {"a": 10.801, "b": 3.85, "c": 6.932, "beta": 128.19}, "sites": [["Y", "2a", 0, 0, 0], ["Y", "2a", 0.1333, 0, 0.5875], ["V", "2a", 0.3678, 0, 0.2063], ["Co", "2a", 0.771, 0, 0.3807], ["Si", "2a", 0.4092, 0, 0.593], ["Si", "2a", 0.7021, 0, 0.9786], ["C", "2a", 0.5712, 0, 0.2979]]}}, "values": {"formation_energy_eV_per_atom": -0.688, "energy_above_hull_meV_per_atom": 63, "cohesive_energy_eV_per_atom": 5.63, "band_gap_eV": 0.0, "states_at_fermi_level_per_eV_per_atom": 0.46, "unenhanced_sommerfeld_coefficient_mJ_per_K2_per_mol_of_atoms": 1.09, "density_g_per_cm3": 5.25, "volume_Å3_per_atom": 16.07, "magnetic_order": "none", "dimensions_of_bonding": 3, "is_polar": true, "nearest_neighbours_Å": {"Co–C": 1.86, "V–C": 1.86, "Co–Si": 2.31, "Y–C": 2.55}, "neighbours": {"Y1 and Y2": "2 C at 2.55 to 2.56 Å (97 to 98° apart), 5 Si at 2.94 to 3.13 Å, 3 Co at 3.09 to 3.37 Å, 3 V at 3.07 to 3.36 Å and 3 Y at 3.36 to 3.68 Å [more Si from 3.69 Å]", "V": "1 C at 1.86 Å, 3 Si (1 at 2.41 and 2 at 2.42 Å), 2 Co at 2.80 Å and 6 Y at 3.07 to 3.36 Å", "Co": "1 C at 1.86 Å, 3 Si (2 at 2.31 and 1 at 2.38 Å), 2 V at 2.80 Å and 5 Y (2 at 3.09, 1 at 3.22 and 2 at 3.25 Å)", "Si1": "2 Co at 2.31 Å, 1 V at 2.41 Å, 1 Si at 2.60 Å and 5 Y (1 at 2.94, 2 at 3.04 and 2 at 3.11 Å) [1 more Y at 3.69 Å]", "Si2": "1 Co at 2.38 Å, 2 V at 2.42 Å, 1 Si at 2.60 Å and 5 Y (2 at 2.97, 2 at 3.03 and 1 at 3.13 Å)", "C": "1 V at 1.86 Å, 1 Co at 1.86 Å (V–C–Co 179°) and 4 Y (2 at 2.55 and 2 at 2.56 Å) [CVCoY₄ octahedron, uneven bonds, angles 82 to 98°]"}, "shortest_distances_of_other_pairs_Å": {"V–V": 3.85, "Co–Co": 3.85}, "lowest_mixture_of_other_formulas": [{"formula": "YCo2Si2", "space_group": "I4/mmm", "share_of_atoms": 0.357, "formation_energy_eV_per_atom": -0.76, "structure_is_from": "the Materials Project"}, {"formula": "V6C5", "space_group": "P3_112", "share_of_atoms": 0.262, "formation_energy_eV_per_atom": -0.662, "structure_is_from": "the Materials Project"}, {"formula": "Y15Si9C", "space_group": "P6_3mc", "share_of_atoms": 0.255, "formation_energy_eV_per_atom": -0.794, "structure_is_by_analogy": true}, {"formula": "YSi", "space_group": "Cmcm", "share_of_atoms": 0.102, "formation_energy_eV_per_atom": -0.9, "structure_is_from": "the Materials Project"}, {"formula": "Y3C4", "space_group": "P4/mnc", "share_of_atoms": 0.024, "formation_energy_eV_per_atom": -0.475, "structure_is_from": "the Materials Project"}], "energy_above_that_mixture_meV_per_atom": 63}, "notes_on_the_results": {"notes": ["The formation energy is relative to hcp Y (ferromagnetic in r²SCAN, unlike the real metal; the moments lower that metal by about 40 meV per Y atom), bcc V, ferromagnetic fcc Co (lower in r²SCAN than its usual form), diamond Si and graphite.", "No lower state came from starting with parallel or opposed spins."]}, "run_times": {"relaxation_and_ground_state": ["The learned potential PET-OMat, first guess at the structure, which DFT may not use (7 atoms): 12 s on 4 vCPUs (AMD EPYC).", "r²SCAN single point, 7 runs (7 atoms): from 13 s (288 k-points, light settings) to 29 s (288 k-points, spin-polarised, light settings) on 4 vCPUs (AMD EPYC), summing to 2.2 min.", "r²SCAN single point, 6 runs: from 14 s (7 atoms, 882 k-points) to 35 s (14 atoms, 150 k-points, spin-polarised, light settings) on 16 vCPUs (AMD EPYC), summing to 2.5 min.", "r²SCAN relaxation (7 atoms, 360 k-points, 6 steps): 14 s on 16 vCPUs (AMD EPYC).", "r²SCAN single point with band energies (7 atoms, 400 k-points, bands at 516 k-points): 13 s on 16 vCPUs (AMD EPYC).", "Together these used 57 vCPU-minutes."]}}